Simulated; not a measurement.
{"formula": "YBiO2S", "space_group": "P3m1", "property": "infrared spectrum", "method": {"name": "r²SCAN, from the harmonic vibrations at Γ and the Born charges", "program": "dft", "known_error": "In our tests of r²SCAN on 200 measured infrared and Raman lines of 41 crystals, half of the frequencies were within 1.6% and nine in ten within 7%, soft ones worst, but no intensity was compared with a measurement."}, "notes": ["By symmetry, the optical modes are 4A1 + 4E, seen in both Raman and infrared spectra.", "Only a few kinds of bond are examined in naming a mode's motion, so it may also stretch others.", "The lines are at their harmonic, transverse frequencies. Stability away from Γ wasn't calculated. Intensities are areas, averaged over directions and for a mole of the formula as it's written. A relative one has the largest as 100. Brackets give the direction of the field that is absorbed. Only the main shares of the kinetic energy are given.", "r²SCAN can greatly overstate the polar distortion of a salt of Pb or Bi, and the frequencies and the static permittivity may then be well off.", "The values leave out spin–orbit coupling.", "The remaining notes are on the crystal's structure and ground state.", "Without spin–orbit coupling, the gap in r²SCAN of a compound of Pb, Bi or Po can be far wider than the real one, as it is in PbTe and Bi₂Te₃.", "With spin–orbit coupling a gap in r²SCAN is usually too narrow, so it needn't be nearer the real one than the gap without."], "values": {"infrared_active_lines": 8, "strongest_line_cm-1": 314, "its_intensity_km_per_mol": 1899, "total_intensity_km_per_mol": 5176, "highest_polar_longitudinal_frequency_cm-1": 531, "lines": [{"frequency_cm-1": 94, "symmetry": "E (⊥ c)", "relative_intensity": 8, "raman_active": true, "kinetic_energy": "Y 46%, Bi 40%"}, {"frequency_cm-1": 162, "symmetry": "A1 (∥ c)", "relative_intensity": 40, "raman_active": true, "kinetic_energy": "S 45%, Bi 32%, O 17%"}, {"frequency_cm-1": 183, "symmetry": "E (⊥ c)", "relative_intensity": 61, "raman_active": true, "kinetic_energy": "S 73%, Y 24%"}, {"frequency_cm-1": 236, "symmetry": "A1 (∥ c)", "relative_intensity": 25, "raman_active": true, "kinetic_energy": "Y 67%, S 23%"}, {"frequency_cm-1": 314, "symmetry": "E (⊥ c)", "relative_intensity": 100, "raman_active": true, "kinetic_energy": "O 87%", "motion": "stretches Bi–O"}, {"frequency_cm-1": 385, "symmetry": "E (⊥ c)", "relative_intensity": 2, "raman_active": true, "kinetic_energy": "O 97%", "motion": "stretches Y–O"}, {"frequency_cm-1": 403, "symmetry": "A1 (∥ c)", "relative_intensity": 26, "raman_active": true, "kinetic_energy": "O 77%, S 21%", "motion": "stretches Bi–O"}, {"frequency_cm-1": 440, "symmetry": "A1 (∥ c)", "relative_intensity": 10, "raman_active": true, "kinetic_energy": "O 96%", "motion": "stretches Y–O"}]}, "structure": {"cell": {"a": 3.868, "c": 6.74}, "sites": [["Y", "1a", 0, 0, 0], ["Bi", "1b", "1/3", "2/3", 0.4373], ["O", "1a", 0, 0, 0.3376], ["O", "1b", "1/3", "2/3", 0.0901], ["S", "1c", "2/3", "1/3", 0.733]], "relaxed_in": "r²SCAN", "starting_structure": "a calculated one from the Open Quantum Materials Database"}, "ground_state": {"method": "r²SCAN", "program": "dft", "energy_above_hull_meV_per_atom": 61, "magnetic_order": "none"}, "notes_on_the_results": {"notes": ["The Born charges, as means over directions and each element's atoms, are 4.08 for Y, 4.88 for Bi, −3.09 for O and −2.78 for S. A line's dipole needn't follow from the mean Born charges, since their principal values run from −3.78 to −2.54 for O."]}, "run_times": {"this_property": ["r²SCAN DFPT Γ-point phonons, permittivity and Born charges with their ground state (5 atoms, 144 k-points, further k-points of its own for the field's response): 23 s on 4 vCPUs (Intel Xeon)."]}}